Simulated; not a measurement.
{"subject": "a clean grain boundary", "material": "Rh (fcc)", "boundary": "Σ39 (752)[-111] symmetric tilt boundary", "method": "Plane-wave PAW DFT in our DFT code, at 0 K, without vibrations or spin–orbit coupling. The cell is a periodic bicrystal of 112 atoms, with two equivalent boundaries about 12 Å apart. r²SCAN relaxed its atoms (to 0.01 eV/Å, from a shaken start in place of the program's test for saddles) and its third vector, with the other two held at r²SCAN's bulk lattice. The boundary's energy is the bicrystal's excess over the perfect crystal, on the same k-points in the plane. The work of separation is the energy to part one boundary into two faces in the same repeat, so it has no plastic work and no larger reconstruction. The faces are as the cut leaves them, and may keep part of the boundary. r²SCAN relaxed the faces on a coarser mesh, and their energy is on the bicrystal's. The values in PBEsol and RPBE are single points on r²SCAN's structures, scaled evenly to each method's own bulk volume. The bicrystal's mesh has 60 k-points, a Gaussian smearing of 0.15 eV is extrapolated to none, and the smooth cutoff's middle is 450 eV in r²SCAN, 450 eV in PBEsol and 450 eV in RPBE. The search for lower electronic states was on for these energies.", "search": "Potentials only proposed the structures. 687 trials, many with annealing, varied the grains' slide and the boundary's number of atoms, in repeats of up to 2 coincidence cells. Most ran on the learned potential NEP89, and the learned potential PET-MAD ranked the best. The first two searches, which were independent, ended on the same energy. r²SCAN relaxed 5 candidates, and this is the lowest that ended soundly, or the simplest within 0.003 J/m² plus 0.7% of it. The cut is the weakest that the potential found among 118 flat and wavy ones, with the two weakest compared in r²SCAN.", "lab_check": "This sort missed its lab check, of clean boundaries in metals. The median of three of our higher-energy boundaries stood for a polycrystal. The energies were measured hot, and ours are at 0 K. Works of separation are unchecked.", "our_tests": "These are of samples from all our crystals. Of 62 boundaries searched again, about three times as long and from other seeds, 4 fell by 3 to 5% in energy and no other by over 1%. In 30, grains 1.7 times as thick changed the energy by 1.3% on average (at most 6.5%), and the excess volume by 0.03 Å (10% of its mean). Relaxing 13 again, with no symmetry and the program's own tolerances and test for saddles, left 12 within 0.5%, while one grain of the other transformed. On six, VASP's r²SCAN was within 3% of our DFT code's in the work of separation, and in the energy within 4%, or 0.003 J/m² for a twin of 0.02.", "geometry": {"relation": "The upper grain is the lower one turned by 180° about the boundary's normal.", "disorientation_deg": 32.2, "lower_grain's_directions": {"x": "[-111]", "y": "[1-34]"}, "r²SCAN_lattice_constants_A": [3.801, 3.801, 3.801], "in_series": ["symmetric tilt about [-111], at 32.2° (the tilt angle, which is 0° on (110))"]}, "boundary_energy_J_m2": {"r²SCAN": 1.557, "PBEsol": 1.747, "RPBE": 1.416}, "work_of_separation_J_m2": {"r²SCAN": 3.81, "PBEsol": 4.11, "RPBE": 2.96}, "agreement": "The methods agree on the sign of the boundary's energy, and span 21% of r²SCAN's value. The methods agree on the sign of the work of separation, and span 30% of r²SCAN's value.", "r²SCAN_form": {"about": "A bond joins atoms within 3.24 Å. An atom is disturbed if its nearest shells, of twelve or more atoms, lie, as a root mean square, over a tenth of the shortest bond from their places in either grain. A hole's radius is the distance from its middle to the nearest nucleus. Counts are for one boundary.", "excess_volume_A3_per_A2": 0.28, "repeat_in_coincidence_cells": 1, "repeat's_area_A2": 63.8, "the_boundary's_plane_is": "a glide plane", "disturbed_atoms_per_nm2": 37.6, "net_bonds_missing_per_nm2": 21.9, "bonds_cut_in_separation_per_nm2": 37.6, "shortest_distances_A": {"bicrystal": {"Rh–Rh": 2.46}, "bulk": {"Rh–Rh": 2.69}}, "roomiest_hole's_radius_A": {"bicrystal": 2.22, "bulk": 1.9}}, "r²SCAN_sites": {"about": "The 12 most disturbed of the boundary's unlike sites, and then the bulk's.", "columns": ["element", "height_over_the_boundary_A", "in_each_repeat", "bonds", "shortest_bond_A", "mean_bond_A", "voronoi_volume_A3", "bader_charge_e"], "rows": [["Rh", 0.48, 2, 9, 2.48, 2.56, 13.5, -0.02], ["Rh", 0.55, 2, 9, 2.49, 2.6, 14.4, -0.02], ["Rh", 0.68, 2, 11, 2.46, 2.74, 14.7, 0.01], ["Rh", 0.89, 2, 11, 2.49, 2.72, 14.8, 0.01], ["Rh", 1.04, 2, 10, 2.46, 2.7, 15.3, 0.0], ["Rh", 1.36, 2, 11, 2.5, 2.69, 14.4, -0.01], ["Rh", 1.46, 2, 11, 2.59, 2.72, 15.2, -0.02], ["Rh", 1.8, 2, 12, 2.55, 2.72, 14.3, -0.02], ["Rh", 1.93, 2, 12, 2.6, 2.74, 14.6, 0.01], ["Rh", 2.63, 2, 11, 2.56, 2.66, 14.1, -0.01], ["Rh", 2.41, 2, 11, 2.62, 2.67, 14.4, 0.01], ["Rh", 2.19, 2, 12, 2.59, 2.71, 14.0, 0.0], ["Rh", "bulk", null, 12, 2.69, 2.69, 13.7, 0.0]]}, "r²SCAN_other_forms": [{"repeat_in_coincidence_cells": 1, "boundary_energy_J_m2": 1.605, "excess_volume_A3_per_A2": 0.35}, {"repeat_in_coincidence_cells": 2, "boundary_energy_J_m2": 1.677, "excess_volume_A3_per_A2": 0.36}], "r²SCAN_structure": {"about": "The relaxed bicrystal, in Cartesian Å. One boundary lies at z = 12.33, and the other at about 0.", "cell": [[6.583, 0.0, 0.0], [0.0, 9.69, 0.0], [0.0, 0.0, 24.662]], "atoms": ["Rh 0.44 6.11 0.48", "Rh 2.67 2.04 0.55", "Rh 5.04 7.87 0.68", "Rh 0.63 3.64 0.89", "Rh 2.85 9.25 1.04", "Rh 4.93 4.93 1.36", "Rh 0.51 0.88 1.46", "Rh 2.68 6.55 1.80", "Rh 4.90 2.39 1.93", "Rh 0.57 8.05 2.19", "Rh 2.74 3.91 2.41", "Rh 4.94 9.52 2.63", "Rh 0.53 5.37 2.90", "Rh 2.73 1.30 3.04", "Rh 4.94 6.90 3.23", "Rh 0.53 2.77 3.47", "Rh 2.75 8.40 3.68", "Rh 4.93 4.26 3.92", "Rh 0.55 0.19 4.12", "Rh 2.76 5.78 4.33", "Rh 4.93 1.67 4.56", "Rh 0.56 7.26 4.78", "Rh 2.74 3.16 5.00", "Rh 4.95 8.75 5.20", "Rh 0.55 4.64 5.43", "Rh 2.74 0.55 5.63", "Rh 4.94 6.14 5.82", "Rh 0.54 2.04 6.06", "Rh 2.75 7.65 6.27", "Rh 4.94 3.55 6.51", "Rh 0.55 9.14 6.70", "Rh 2.74 5.05 6.90", "Rh 4.93 0.94 7.13", "Rh 0.55 6.53 7.33", "Rh 2.73 2.43 7.55", "Rh 4.94 8.02 7.77", "Rh 0.54 3.91 8.00", "Rh 2.74 9.49 8.21", "Rh 4.94 5.43 8.41", "Rh 0.54 1.29 8.65", "Rh 2.76 6.92 8.86", "Rh 4.94 2.79 9.10", "Rh 0.56 8.39 9.29", "Rh 2.76 4.32 9.43", "Rh 4.93 0.17 9.70", "Rh 0.55 5.78 9.92", "Rh 2.72 1.64 10.14", "Rh 4.97 7.30 10.40", "Rh 0.61 3.14 10.53", "Rh 2.78 8.81 10.87", "Rh 4.95 4.76 10.97", "Rh 0.45 0.44 11.30", "Rh 2.67 6.05 11.44", "Rh 4.84 1.82 11.65", "Rh 0.62 7.65 11.78", "Rh 2.85 3.58 11.85", "Rh 6.15 3.58 12.82", "Rh 3.91 7.65 12.89", "Rh 1.54 1.82 13.01", "Rh 5.96 6.05 13.22", "Rh 3.74 0.44 13.37", "Rh 1.66 4.76 13.69", "Rh 6.07 8.81 13.79", "Rh 3.90 3.14 14.13", "Rh 1.68 7.30 14.26", "Rh 6.01 1.64 14.53", "Rh 3.84 5.78 14.74", "Rh 1.64 0.17 14.96", "Rh 6.05 4.32 15.23", "Rh 3.85 8.39 15.37", "Rh 1.65 2.79 15.56", "Rh 6.05 6.92 15.80", "Rh 3.83 1.29 16.01", "Rh 1.65 5.43 16.25", "Rh 6.03 9.49 16.45", "Rh 3.83 3.91 16.66", "Rh 1.65 8.02 16.90", "Rh 6.03 2.43 17.11", "Rh 3.84 6.53 17.33", "Rh 1.64 0.94 17.53", "Rh 6.03 5.05 17.76", "Rh 3.84 9.14 17.96", "Rh 1.64 3.55 18.15", "Rh 6.05 7.65 18.39", "Rh 3.83 2.04 18.60", "Rh 1.65 6.14 18.84", "Rh 6.03 0.55 19.03", "Rh 3.84 4.64 19.23", "Rh 1.66 8.75 19.46", "Rh 6.03 3.16 19.66", "Rh 3.85 7.26 19.88", "Rh 1.64 1.67 20.10", "Rh 6.05 5.78 20.33", "Rh 3.84 0.19 20.54", "Rh 1.64 4.26 20.74", "Rh 6.04 8.40 20.98", "Rh 3.82 2.77 21.19", "Rh 1.65 6.90 21.43", "Rh 6.02 1.30 21.62", "Rh 3.83 5.37 21.76", "Rh 1.65 9.52 22.03", "Rh 6.03 3.91 22.25", "Rh 3.86 8.05 22.47", "Rh 1.61 2.39 22.74", "Rh 5.98 6.55 22.86", "Rh 3.80 0.88 23.20", "Rh 1.63 4.93 23.30", "Rh 6.14 9.25 23.63", "Rh 3.92 3.64 23.77", "Rh 1.75 7.87 23.99", "Rh 5.96 2.04 24.11", "Rh 3.73 6.11 24.18"]}, "notes_on_the_results": {"doubts": ["In r²SCAN the cleaved cell is spin-polarised."]}, "run_times": ["search for the boundary's low forms, on the learned potential NEP89 (in LAMMPS) and the learned potential PET-MAD, 2 runs: 622 to 654 s each on 16 vCPUs (AMD EPYC).", "r²SCAN relaxation of the bulk, in our DFT code (1 atoms): 15 s on 16 vCPUs (AMD EPYC).", "r²SCAN relaxation of one form of the boundary, with single points of it and of the perfect crystal, in our DFT code, 4 runs (110 to 112 atoms): 688 to 1,166 s each on 16 vCPUs (AMD EPYC).", "r²SCAN relaxation of one form of the boundary, with single points of it and of the perfect crystal, in our DFT code (220 atoms): 769 s on 32 vCPUs (Intel Xeon).", "r²SCAN single points of the bicrystal and the perfect crystal, in our DFT code, 3 runs (112 to 220 atoms): 1,155 to 3,276 s each on 32 vCPUs (AMD EPYC, Intel Xeon).", "search for the weakest cut, on the learned potential PET-MAD (112 atoms): 157 s on 16 vCPUs (Intel Xeon).", "r²SCAN relaxation and single point of the cleaved cell, in our DFT code, 2 runs (112 atoms): 3,327 to 6,542 s each on 32 vCPUs (AMD EPYC).", "PBEsol relaxation of the bulk, in our DFT code (1 atoms): 12 s on 16 vCPUs (AMD EPYC).", "PBEsol single points of the bicrystal and the perfect crystal, in our DFT code, in which at least one calculation stopped for want of memory: 991 s on 16 vCPUs (AMD EPYC).", "PBEsol single points of the bicrystal and the perfect crystal, in our DFT code (112 atoms): 1,361 s on 32 vCPUs (AMD EPYC).", "PBEsol single point of the cleaved cell, in our DFT code (112 atoms): 521 s on 32 vCPUs (AMD EPYC).", "RPBE relaxation of the bulk, in our DFT code (1 atoms): 13 s on 16 vCPUs (AMD EPYC).", "RPBE single points of the bicrystal and the perfect crystal, in our DFT code, in which at least one calculation stopped for want of memory: 978 s on 16 vCPUs (AMD EPYC).", "RPBE single points of the bicrystal and the perfect crystal, in our DFT code (112 atoms): 989 s on 32 vCPUs (AMD EPYC).", "RPBE single point of the cleaved cell, in our DFT code (112 atoms): 659 s on 32 vCPUs (AMD EPYC)."]}